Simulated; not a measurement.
{"series": "Selective deposition: a molecule's loss from a layer of MeSH [methanethiol] on each surface, by H₂O [water]", "what_changes": "the surface", "about": "These values are gathered from the members' own records, and the series may have further members that aren't given here. A pair of members is compared in the methods that have both. The methods disagree on it if two put it in opposite orders, each by more than any stated margin, and it's otherwise too close to tell if one is within that margin. Signs are counted likewise. A percentage is null where the mean size is within the margin. Agreement between methods doesn't show that they're right.", "quantities": [{"quantity": "the energy of the fastest reaction's top, from the reactants, in eV", "methods_and_checks": ["Each member is the first loss from one small, full layer, of a molecule from its better-held half (or of the nearest pairs, for a disulfide). A molecule's going back as it came is left out of the losses by heat. Which sorts were searched depends on what lies near those molecules, such as a proton of the face's, so a difference between members may be their packings' doing. A lower path, or another reaction altogether, may exist. Plane-wave PAW DFT on slabs in the DFT code. Learned potentials proposed the structures, r²SCAN+rVV10 converged them, and any other method is a single point on those. Energies have no zero-point terms. The fastest of the searched reactions is taken for each member, by transition-state theory at 250 °C and 10 Pa, so its sort can change along the series. No rate can exceed the gas's collisions with a site. A star marks what is bound to the surface, and an amorphous face is one small patch, whose sites may not be typical. A product can fall back until its by-product leaves, or until a further step uses it up, which is assumed to take a second. An H atom that splits off an arriving molecule on a metal is assumed not to return. This method's transition states missed our check against measurements: r²SCAN+rVV10 put 18 of 19, mostly of small molecules on silicon and metals, lower against the gas than experiments do, and was off by 0.38 eV on average (76% of their mean size, or 3.7 decades in a rate at 250 °C), and rev-vdW-DF2 by 0.30 eV (59%). A second check judged r²SCAN+rVV10's mean errors by pass marks that we fixed beforehand. Its measurements are mostly of small molecules, and its desorptions mostly of weakly bound ones, near 200 K. The 55 free-energy barriers to desorption from metals were 22% off, mostly too high, which passes, but is no better than guessing one value for all (rev-vdW-DF2 was 30% off, mostly too low, and misses). Without Au and Ag r²SCAN+rVV10's error is 32%, which would miss. The 31 on bare oxides and graphite were 18% off, which passes (rev-vdW-DF2 was 29% off, and misses). The 20 prefactors of desorption were 1.5 decades off, mostly too high, which only just passes, but is no better than guessing one value for all. The 16 free-energy barriers to a first reaction on metals were 26% off, mostly too low, which misses (rev-vdW-DF2 was 26% off, mostly too low, and misses). The 14 free-energy barriers to a layer's decomposition on metals were 51% off, mostly too high, which misses, and is no better than guessing one value for all (rev-vdW-DF2 was 50% off, and misses). The worst was four times too high, in a perfect layer that left its fragments no free site, and 3 more layers gave no value. The 10 chances that a precursor reacts at a collision were 4.2 decades off, too high in 8, which misses, and is no better than guessing one value for all (rev-vdW-DF2 was 4.0 decades off, too high in 8, and misses). About half of those references are our estimates from the dose that saturates a face, whereas the calculation is for its best site. The 12 chances that H₂ or CH₄ reacts at a collision with a metal were 1.6 decades off, too high in 12, which passes (rev-vdW-DF2 was 1.0 decades off, too high in 10, and passes). The 43 full layers' densities were 27% off, which misses. On metals the outcome was right for 42 of 43 molecules that react on heating, and 18 of 27 that leave whole, which misses. Another 5 of its slowest cases hadn't ended. No rate was checked for a precursor of Mo, Ru or Hf, on a native oxide, or for any precursor on a layer. These are calculated steps on ideal slabs, and no forecast of whether or where a film grows, even where the methods agree. A rule that we built on such steps called 22 of 50 published cases of selective deposition rightly (44%), where always saying “no selectivity” gets 25."], "members": [{"member": "bare Cu(111)", "note": "CH₃S* + H₂O → MeSH + OH*. Another proposed path, which might be lower, came to nothing in DFT. A stretch of its way has no located saddle, and a higher one may lie there. In r²SCAN+rVV10 its products lie 0.43 eV above that top, which can matter more to its rate. Its cell is the wider one. ", "r²SCAN+rVV10": 0.62, "rev-vdW-DF2": 0.69, "optB88-vdW": 0.62}, {"member": "bare W(110)", "note": "CH₃S* + H₂O → MeSH + OH*. A stretch of its way has no located saddle, and a higher one may lie there. Its cell is the wider one. The layer is crowded, in that its weakest molecule gains 1.6 eV less than a lone one in r²SCAN+rVV10. Any one molecule's loss can relieve that, so a fast loss may only thin the layer. ", "r²SCAN+rVV10": 1.18, "rev-vdW-DF2": 1.27, "optB88-vdW": 1.28}]}, {"quantity": "the fastest reaction's barrier from the bound molecule, in eV", "methods_and_checks": ["Each member is the first loss from one small, full layer, of a molecule from its better-held half (or of the nearest pairs, for a disulfide). A molecule's going back as it came is left out of the losses by heat. Which sorts were searched depends on what lies near those molecules, such as a proton of the face's, so a difference between members may be their packings' doing. A lower path, or another reaction altogether, may exist. Plane-wave PAW DFT on slabs in the DFT code. Learned potentials proposed the structures, r²SCAN+rVV10 converged them, and any other method is a single point on those. Energies have no zero-point terms. The fastest of the searched reactions is taken for each member, by transition-state theory at 250 °C and 10 Pa, so its sort can change along the series. No rate can exceed the gas's collisions with a site. A star marks what is bound to the surface, and an amorphous face is one small patch, whose sites may not be typical. A product can fall back until its by-product leaves, or until a further step uses it up, which is assumed to take a second. An H atom that splits off an arriving molecule on a metal is assumed not to return. This method's transition states missed our check against measurements: r²SCAN+rVV10 put 18 of 19, mostly of small molecules on silicon and metals, lower against the gas than experiments do, and was off by 0.38 eV on average (76% of their mean size, or 3.7 decades in a rate at 250 °C), and rev-vdW-DF2 by 0.30 eV (59%). A second check judged r²SCAN+rVV10's mean errors by pass marks that we fixed beforehand. Its measurements are mostly of small molecules, and its desorptions mostly of weakly bound ones, near 200 K. The 55 free-energy barriers to desorption from metals were 22% off, mostly too high, which passes, but is no better than guessing one value for all (rev-vdW-DF2 was 30% off, mostly too low, and misses). Without Au and Ag r²SCAN+rVV10's error is 32%, which would miss. The 31 on bare oxides and graphite were 18% off, which passes (rev-vdW-DF2 was 29% off, and misses). The 20 prefactors of desorption were 1.5 decades off, mostly too high, which only just passes, but is no better than guessing one value for all. The 16 free-energy barriers to a first reaction on metals were 26% off, mostly too low, which misses (rev-vdW-DF2 was 26% off, mostly too low, and misses). The 14 free-energy barriers to a layer's decomposition on metals were 51% off, mostly too high, which misses, and is no better than guessing one value for all (rev-vdW-DF2 was 50% off, and misses). The worst was four times too high, in a perfect layer that left its fragments no free site, and 3 more layers gave no value. The 10 chances that a precursor reacts at a collision were 4.2 decades off, too high in 8, which misses, and is no better than guessing one value for all (rev-vdW-DF2 was 4.0 decades off, too high in 8, and misses). About half of those references are our estimates from the dose that saturates a face, whereas the calculation is for its best site. The 12 chances that H₂ or CH₄ reacts at a collision with a metal were 1.6 decades off, too high in 12, which passes (rev-vdW-DF2 was 1.0 decades off, too high in 10, and passes). The 43 full layers' densities were 27% off, which misses. On metals the outcome was right for 42 of 43 molecules that react on heating, and 18 of 27 that leave whole, which misses. Another 5 of its slowest cases hadn't ended. No rate was checked for a precursor of Mo, Ru or Hf, on a native oxide, or for any precursor on a layer. These are calculated steps on ideal slabs, and no forecast of whether or where a film grows, even where the methods agree. A rule that we built on such steps called 22 of 50 published cases of selective deposition rightly (44%), where always saying “no selectivity” gets 25."], "members": [{"member": "bare Cu(111)", "note": "CH₃S* + H₂O → MeSH + OH*. Another proposed path, which might be lower, came to nothing in DFT. A stretch of its way has no located saddle, and a higher one may lie there. In r²SCAN+rVV10 its products lie 0.43 eV above that top, which can matter more to its rate. Its cell is the wider one. ", "r²SCAN+rVV10": 0.93, "rev-vdW-DF2": 0.94, "optB88-vdW": 0.89}, {"member": "bare W(110)", "note": "CH₃S* + H₂O → MeSH + OH*. A stretch of its way has no located saddle, and a higher one may lie there. Its cell is the wider one. The layer is crowded, in that its weakest molecule gains 1.6 eV less than a lone one in r²SCAN+rVV10. Any one molecule's loss can relieve that, so a fast loss may only thin the layer. ", "r²SCAN+rVV10": 1.52, "rev-vdW-DF2": 1.51, "optB88-vdW": 1.56}]}, {"quantity": "the fastest reaction's effective free-energy barrier G at 250 °C and 10 Pa, in eV, such that its rate for a site is (kT/h) exp(−G/kT)", "methods_and_checks": ["Each member is the first loss from one small, full layer, of a molecule from its better-held half (or of the nearest pairs, for a disulfide). A molecule's going back as it came is left out of the losses by heat. Which sorts were searched depends on what lies near those molecules, such as a proton of the face's, so a difference between members may be their packings' doing. A lower path, or another reaction altogether, may exist. Plane-wave PAW DFT on slabs in the DFT code. Learned potentials proposed the structures, r²SCAN+rVV10 converged them, and any other method is a single point on those. Energies have no zero-point terms. The fastest of the searched reactions is taken for each member, by transition-state theory at 250 °C and 10 Pa, so its sort can change along the series. No rate can exceed the gas's collisions with a site. A star marks what is bound to the surface, and an amorphous face is one small patch, whose sites may not be typical. A product can fall back until its by-product leaves, or until a further step uses it up, which is assumed to take a second. An H atom that splits off an arriving molecule on a metal is assumed not to return. This method's transition states missed our check against measurements: r²SCAN+rVV10 put 18 of 19, mostly of small molecules on silicon and metals, lower against the gas than experiments do, and was off by 0.38 eV on average (76% of their mean size, or 3.7 decades in a rate at 250 °C), and rev-vdW-DF2 by 0.30 eV (59%). A second check judged r²SCAN+rVV10's mean errors by pass marks that we fixed beforehand. Its measurements are mostly of small molecules, and its desorptions mostly of weakly bound ones, near 200 K. The 55 free-energy barriers to desorption from metals were 22% off, mostly too high, which passes, but is no better than guessing one value for all (rev-vdW-DF2 was 30% off, mostly too low, and misses). Without Au and Ag r²SCAN+rVV10's error is 32%, which would miss. The 31 on bare oxides and graphite were 18% off, which passes (rev-vdW-DF2 was 29% off, and misses). The 20 prefactors of desorption were 1.5 decades off, mostly too high, which only just passes, but is no better than guessing one value for all. The 16 free-energy barriers to a first reaction on metals were 26% off, mostly too low, which misses (rev-vdW-DF2 was 26% off, mostly too low, and misses). The 14 free-energy barriers to a layer's decomposition on metals were 51% off, mostly too high, which misses, and is no better than guessing one value for all (rev-vdW-DF2 was 50% off, and misses). The worst was four times too high, in a perfect layer that left its fragments no free site, and 3 more layers gave no value. The 10 chances that a precursor reacts at a collision were 4.2 decades off, too high in 8, which misses, and is no better than guessing one value for all (rev-vdW-DF2 was 4.0 decades off, too high in 8, and misses). About half of those references are our estimates from the dose that saturates a face, whereas the calculation is for its best site. The 12 chances that H₂ or CH₄ reacts at a collision with a metal were 1.6 decades off, too high in 12, which passes (rev-vdW-DF2 was 1.0 decades off, too high in 10, and passes). The 43 full layers' densities were 27% off, which misses. On metals the outcome was right for 42 of 43 molecules that react on heating, and 18 of 27 that leave whole, which misses. Another 5 of its slowest cases hadn't ended. No rate was checked for a precursor of Mo, Ru or Hf, on a native oxide, or for any precursor on a layer. These are calculated steps on ideal slabs, and no forecast of whether or where a film grows, even where the methods agree. A rule that we built on such steps called 22 of 50 published cases of selective deposition rightly (44%), where always saying “no selectivity” gets 25."], "members": [{"member": "bare Cu(111)", "note": "CH₃S* + H₂O → MeSH + OH*. Another proposed path, which might be lower, came to nothing in DFT. A stretch of its way has no located saddle, and a higher one may lie there. In r²SCAN+rVV10 its products lie 0.43 eV above that top, which can matter more to its rate. In r²SCAN+rVV10 that rate is 10^-5.0 s⁻¹. Its cell is the wider one. ", "r²SCAN+rVV10": 1.88, "rev-vdW-DF2": 1.95, "optB88-vdW": 1.87}, {"member": "bare W(110)", "note": "CH₃S* + H₂O → MeSH + OH*. A stretch of its way has no located saddle, and a higher one may lie there. In r²SCAN+rVV10 that rate is 10^-10.4 s⁻¹. Its cell is the wider one. The layer is crowded, in that its weakest molecule gains 1.6 eV less than a lone one in r²SCAN+rVV10. Any one molecule's loss can relieve that, so a fast loss may only thin the layer. ", "r²SCAN+rVV10": 2.43, "rev-vdW-DF2": 2.52, "optB88-vdW": 2.53}]}]}